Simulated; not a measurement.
{"formula": "Co3Ge", "space_group": "P6_3/mmc", "property": "plasma frequency and Fermi velocity", "method": {"name": "r²SCAN", "program": "The DFT code and BoltzTraP2 26.3.1", "known_error": "In our tests on 28 metals, its plasma frequencies missed the measured ones by 13% in the median and were mostly too high, most of all in the magnets Fe and FeSn, at 1.7 and 2.6 times the measured."}, "notes": ["BoltzTraP2 interpolated the bands from 1120 irreducible k-points. The sums over the Fermi surface are at 300 K, without spin–orbit coupling. The plasma frequency is Drude's, unscreened. All electrons are taken to have one mean free path λ, which isn't calculated. Correlations that make electrons heavier are left out.", "These are the figures of the magnetic order that is given, and can change much with that order.", "The remaining notes are on the crystal's structure and ground state.", "r²SCAN puts the magnetic metals Cr, Fe and Co too low in energy beside many of their compounds, so one that has been made can seem unstable, most of all where that element is among its competing phases.", "r²SCAN can give a metal moments that are too large, or that the real one lacks, and can choose the wrong order."], "caution": "The crystal's structure or ground state is in some doubt; see the notes after the results.", "structure": {"cell": {"a": 5.019, "c": 4.137}, "sites": [["Co", "6h", 0.8337, 0.6674, 0.25], ["Ge", "2c", "1/3", "2/3", 0.25]], "relaxed_in": "r²SCAN", "starting_structure": "a calculated one from the Open Quantum Materials Database"}, "values": {"plasma_frequency_eV": 4.89, "rms_fermi_velocity_1e5_m_per_s": 3.5, "resistivity_times_mean_free_path_1e-16_ohm_m2": 10.6, "lowest_plasma_frequency_eV": 4.42, "highest_plasma_frequency_eV": 5.71, "resistivity_times_mean_free_path_along_best_axis_1e-16_ohm_m2": 8.29, "resistivity_times_mean_free_path_along_worst_axis_1e-16_ohm_m2": 12.3, "spin_polarisation_of_current_percent": 76}, "ground_state": {"method": "r²SCAN", "program": "dft", "energy_above_hull_meV_per_atom": 117, "magnetic_order": "ferromagnetic", "kind_of_order_is_decided_in_this_method": false}, "notes_on_the_results": {"notes": ["The plasma frequency is 4.42 eV in the ab plane and 5.71 along c, with a root mean square of 4.89.", "The resistivity times λ is 12.3 × 10⁻¹⁶ Ω m² in the ab plane and 8.29 along c, with a harmonic mean of 10.6.", "The mean plasma frequency is 4.58 eV for the majority spin and 1.71 eV for the minority spin, which add in squares. In these sums the two spins have 0.20 and 0.64 states per eV and atom, with root-mean-square velocities of 6.73 and 1.40 × 10⁵ m/s. With one relaxation time, the current's spin polarisation is 76%, in favour of the majority spin.", "The remaining notes are on the crystal's structure and ground state.", "Another structure of this formula, one built by analogy with a form of Fe₃Ge, in space group Fm-3m, lies 83 meV per atom below the crystal.", "The magnetic order is undecided, since the lowest states are too close to rank with confidence."]}, "run_times": {"this_property": ["r²SCAN single point with band energies, 8 runs (8 atoms, 1,200 k-points, spin-polarised): from 9 s (bands at 72 k-points) to 20 s (bands at 320 k-points) on 16 vCPUs (AMD EPYC), summing to 2.2 min.", "BoltzTraP2, band interpolation and Boltzmann transport, 4 runs (8 atoms, 17 bands): from 32 s (444 irreducible k-points) to 41 s (1,120 irreducible k-points) on 4 vCPUs (Intel Xeon), summing to 2.4 min.", "Together these used 45 vCPU-minutes."]}}